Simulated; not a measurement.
{"formula": "RbBrO3", "space_group": "R3m", "property": "Seebeck coefficient against doping and temperature", "of": {"carriers": "electrons"}, "method": {"name": "Boltzmann equation at a constant relaxation time, on r²SCAN's bands with spin–orbit coupling", "program": "The DFT code and BoltzTraP2 26.3.1", "known_error": "In our only tests with gaps over 1 eV in r²SCAN, on three oxides and TiCoSb, whose gaps reach 2.2 eV, it fell short of all 14 measured coefficients, typically by a third."}, "notes": ["BoltzTraP2 interpolated the bands from 113 k-points that symmetry leaves distinct, and misses further points near the edges by about 1 meV.", "Each mass is that of one parabolic band with as many electrons and the same conductivity or Seebeck coefficient.", "The values without an axis are for grains of all orientations side by side.", "While one sign of carrier conducts, the coefficient depends on how the relaxation time changes with energy, and not on its length. The second set of values has scattering in proportion to the density of states, which in doped crystals missed measurements by more, nearly always falling short, and sometimes had the wrong sign.", "Doping only moves the Fermi level in the static crystal's bands, which is crude at 10²¹ per cm³. Phonon drag and polarons are left out, and whether the crystal can be so doped or so heated isn't calculated.", "The remaining notes are on the crystal's structure and ground state.", "The gap in r²SCAN is typically 20 to 30% too narrow, by our tests."], "caution": "The crystal's structure or ground state is in some doubt; see the notes after the results.", "structure": {"cell": {"a": 6.204, "c": 8.099}, "sites": [["Rb", "3a", 0, 0, 0], ["Br", "3a", 0, 0, 0.4731], ["O", "9b", 0.1409, 0.8591, 0.3877]], "relaxed_in": "r²SCAN", "starting_structure": "a calculated one from the Materials Project"}, "values": {"net_doping_per_cm3": [1e+18, 1e+19, 1e+20, 1e+21], "seebeck_coefficient_microvolt_per_K": {"300 K": [-473, -279, -118, -49], "600 K": [-589, -393, -213, -95], "900 K": [-668, -471, -282, -135]}, "seebeck_coefficient_with_scattering_by_density_of_states_microvolt_per_K": {"300 K": [-414, -221, -65, -20], "600 K": [-508, -312, -132, -38], "900 K": [-572, -374, -187, -60]}, "seebeck_coefficient_by_axis_microvolt_per_K": {"a": {"300 K": [-475, -280, -118, -49], "600 K": [-590, -394, -213, -94], "900 K": [-668, -471, -282, -134]}, "c": {"300 K": [-470, -276, -117, -50], "600 K": [-588, -392, -213, -96], "900 K": [-669, -472, -283, -136]}}, "conductivity_over_relaxation_time_1e18_per_ohm_m_s": {"300 K": [0.031, 0.31, 2.9, 25], "600 K": [0.028, 0.28, 2.7, 24], "900 K": [0.026, 0.26, 2.6, 24]}, "conductivity_over_relaxation_time_by_axis_1e18_per_ohm_m_s": {"a": {"300 K": [0.03, 0.3, 2.8, 25], "600 K": [0.028, 0.28, 2.7, 24], "900 K": [0.026, 0.26, 2.6, 23]}, "c": {"300 K": [0.032, 0.32, 2.9, 26], "600 K": [0.029, 0.29, 2.8, 25], "900 K": [0.027, 0.27, 2.6, 24]}}, "fermi_level_above_the_conduction_band_bottom_eV": {"300 K": [-0.08, -0.02, 0.08, 0.29], "600 K": [-0.22, -0.1, 0.04, 0.28], "900 K": [-0.38, -0.21, -0.01, 0.25]}, "conductivity_mass_in_electron_masses": {"300 K": [0.91, 0.92, 0.99, 1.1], "600 K": [1.0, 1.0, 1.0, 1.2], "900 K": [1.1, 1.1, 1.1, 1.2]}, "seebeck_mass_in_electron_masses": {"300 K": [0.85, 0.86, 0.95, 1.7], "600 K": [1.1, 1.1, 1.2, 1.7], "900 K": [1.3, 1.3, 1.4, 1.8]}, "highest_power_factor_over_relaxation_time_1e10_W_per_m_K2_s": {"300 K": 6.1, "600 K": 22, "900 K": 43}, "doping_at_that_power_factor_per_cm3": {"300 K": 8e+20, "600 K": 1e+21, "900 K": 1e+21}, "seebeck_coefficient_at_that_power_factor_microvolt_per_K": {"300 K": -55, "600 K": -95, "900 K": -135}, "with_a_coefficient_of_at_least_100_microvolt_per_K": {"highest_power_factor_over_relaxation_time_1e10_W_per_m_K2_s": {"300 K": 4.1, "600 K": 22}, "doping_at_that_power_factor_per_cm3": {"300 K": 1e+20, "600 K": 9e+20}, "seebeck_coefficient_at_that_power_factor_microvolt_per_K": {"300 K": -101, "600 K": -101}}, "gap_of_these_bands_eV": 4.31}, "ground_state": {"method": "r²SCAN", "program": "dft", "energy_above_hull_meV_per_atom": 134, "magnetic_order": "none"}, "notes_on_the_results": {"notes": ["The bands have a gap of 4.31 eV, against a gap of 4.40 eV without spin–orbit coupling.", "Within 0.3 eV of their bottom, the conduction bands have minima at the zone-boundary point k = (0, 0, 1.5) (one valley) and at the zone-boundary point k = (0, 0, 1.5) (one valley, 0.17 eV higher). Here k is in the reciprocal axes of the conventional cell. Valleys with a barrier of under 15 meV between them count as one.", "The highest power factor is sought among the dopings of 10¹⁷ to 10²¹ per cm³ that give the coefficient the carriers' own sign, and leave the Fermi level within 0.5 eV of the gap. At 600 and 900 K it is still rising at one of those limits. At 300 and 600 K its coefficient is under 100 μV/K in size, so the carriers' own conduction of heat would leave a poor thermoelectric.", "The remaining notes are on the crystal's structure and ground state.", "Learned potentials relaxed some other structures of this formula and put them higher, and DFT didn't calculate them, so one may still be lower."]}, "run_times": {"this_property": ["r²SCAN+SOC single point with band energies, 2 runs (5 atoms, 108 k-points): 8 s (bands at 3 k-points) and 19 s (bands at 58 k-points) on 4 vCPUs (Intel Xeon).", "r²SCAN+SOC single point with band energies (5 atoms, 108 k-points, bands at 76 k-points): 18 s on 16 vCPUs (Intel Xeon).", "BoltzTraP2, band interpolation and Boltzmann transport (5 atoms, 14 bands, 113 irreducible k-points): 14 s on 4 vCPUs (AMD EPYC).", "BoltzTraP2, band interpolation and search for valleys (5 atoms, 14 bands, 113 irreducible k-points): 3 s on 4 vCPUs (AMD EPYC).", "Together these used 7.7 vCPU-minutes."]}}